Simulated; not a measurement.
{"material": "bilayer Ge₅As₂Te₈", "family": "van der Waals bilayers", "design": {"layer": "Ge5As2Te8"}, "method": "The DFT code. r²SCAN+rVV10 with PAW at 500 eV (700 eV for the lattice) and 0.1 eV of Gaussian smearing, on two layers in about 14 Å or more of vacuum. The lattice and atoms are relaxed, and again with the layers pressed up to 1.2 Å closer, and the lower minimum is kept. Then one layer is moved in steps of 0.1 to 0.25 Å, and the planes of atoms are nudged. Band gaps are found on a k-mesh, where any spin–orbit shift is r²SCAN's, and any shift to HSE06 is interpolated from a mesh that may be coarser.", "check_against_measurements": {"summary": "Against the shear modes of few-layer graphene, hBN and 18 stacks of chalcogenides, measured by Raman scattering or pump and probe, the mean shear stiffness was 38% off in a change between two of them, and it met the check's bar only without Bi₂Te₃ (Zhao et al., 2014), which had been set aside beforehand. It was too low in every case, and by 26 to 62% in the tellurides, among them MnBi₂Te₄ (Bartram et al., 2022), the only magnet or ternary, and one crystal's softer direction was threefold off (Froehlicher et al., 2017). Against breathing modes the normal stiffness was too low in 17 of 20 crystals, and most of its error is from Bi₂Te₃ and MnBi₂Te₄, whose measurements others contradict. The gap was 0.15 Å wider on average than 26 bulk crystals' (Crystallography Open Database), or 0.08 Å without the four whose outermost atoms are pnictogens. The work of separation missed its bar, and at 0.19 J/m² off in a change did no better than predicting none.", "properties": {"shear stiffness": {"bar": "met", "least_change_taken_as_resolved": "40%"}, "normal stiffness": {"bar": "missed, with an error in a change of 76% on all 20 crystals, against a bar of 28%, and 104% for predicting no change", "least_change_taken_as_resolved": "80%"}, "gap between the layers": {"bar": "missed, with an error in a change of 0.33 Å, against a bar of 0.15, and 0.64 for predicting no change", "least_change_taken_as_resolved": "0.35 Å"}}, "failed": {"work of separation": "an error in a change of 0.19 J/m², against a bar of 0.10 and 0.19 for predicting no change"}}, "no_result": "The stack is not at a minimum: its energy falls as some of its planes move.", "run_times": ["r²SCAN+rVV10 relaxation of the lattice in the DFT code, 2 runs (30 atoms): 391 to 428 s each on 16 vCPUs (AMD EPYC).", "r²SCAN+rVV10 relaxation, 3 runs (15 to 30 atoms): 34 to 177 s each on 16 vCPUs (AMD EPYC).", "r²SCAN+rVV10 single points, 34 runs (30 atoms): 79 to 2,920 s each on 16 vCPUs (AMD EPYC, Intel Xeon)."]}